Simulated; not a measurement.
{"formula": "CeZnIn", "space_group": "P6_3/mmc", "property": "surface energy and work function", "of": {"face": "(0 0 0 1)", "terminations": ["ZnIn, with Ce at 1.92 Å beneath it as cut", "Ce, with ZnIn at 1.92 Å beneath it as cut"]}, "method": {"name": "r²SCAN on a slab", "program": "dft"}, "notes": ["The cut breaks 15.4 Ce–In (3.34 Å), 15.4 Ce–Zn (3.34 Å) and 5.1 Ce–Ce (3.84 Å) bonds per nm², for the two new faces together.", "The slab's two sides differ, so its energy and stress are their means, and any pair of numbers is in the order of the terminations.", "The slab is bare and stoichiometric. A learned potential (PET-OMat) chose its cut and starting positions, from which r²SCAN relaxed it, with its middle held.", "The remaining notes are on the crystal's structure and ground state.", "A real form can lie above another if it is made at high pressure or temperature. DFT can also misrank two forms, as r²SCAN puts rutile above anatase, and hcp Co above bcc.", "r²SCAN leaves the 4f electron of trivalent Ce at the Fermi level, which can make an insulator a metal. A partly filled 4f shell has several states in r²SCAN, and a calculation can end in one that is up to 0.1 eV per atom above the lowest.", "r²SCAN can give a metal moments that are too large, or that the real one lacks, and can choose the wrong order."], "caution": "Some of these results are doubtful; see the notes after them.", "values": {"mean_surface_energy_J_per_m2": null, "work_function_eV": null}, "structure": {"cell": {"a": 4.74, "c": 7.672}, "sites": [["Ce", "2a", 0, 0, 0], ["Zn", "2c", "1/3", "2/3", 0.25], ["In", "2d", "1/3", "2/3", 0.75]], "relaxed_in": "r²SCAN", "starting_structure": "a calculated one from the Materials Project", "slab": {"atoms": 24, "thickness_A": 15.3, "surface_cell": {"a": 4.74, "b": 8.21, "gamma": 90.0}}}, "ground_state": {"method": "r²SCAN", "program": "dft", "energy_above_hull_meV_per_atom": 37, "magnetic_order": "antiferromagnetic"}, "notes_on_the_results": {"notes": ["Those differ slightly, which adds to the error of any difference between the runs, and can by itself fail a check.", "The slab, or the cell that it's set against, may not have kept the crystal's state of spins and orbitals. So its figures are unreliable, and none is given as a value.", "The remaining notes are on the crystal's structure and ground state.", "The crystal lies 37 meV per atom above another structure of this formula, one from OQMD in space group P6_3mc."], "on_the_method": {"known_error": "None applies, since it gives no value."}}, "run_times": {"this_property": ["The learned potential PET-OMat, first guess at the structure, which DFT may not use (12 atoms): 8 s on 4 vCPUs (Intel Xeon).", "The learned potential PET-OMat, screening and relaxations of candidate slabs, 3 runs (at most 96 atoms): from 66 s (1 face) to 5.5 min (13 faces) on 16 vCPUs (AMD EPYC), summing to 7.8 min.", "r²SCAN relaxation in a fixed cell, with its SCF unconverged, 6 runs (spin-polarised, cell with vacuum): from 12 min (24 atoms, 40 k-points) to 1.9 h (48 atoms, 24 k-points) on 16 vCPUs (AMD EPYC), summing to 4.4 h.", "r²SCAN relaxation in a fixed cell, 4 runs (24 atoms, spin-polarised, cell with vacuum): from 45 min (40 k-points, 4 steps) to 99 min (40 k-points, 7 steps) on 32 vCPUs (AMD EPYC), summing to 4.5 h.", "r²SCAN single point, with its SCF unconverged, 4 runs (24 atoms, spin-polarised, cell with vacuum): from 32 min (60 k-points) to 56 min (96 k-points) on 16 vCPUs (AMD EPYC), summing to 2.8 h.", "r²SCAN single point, 4 runs (24 atoms, spin-polarised, cell with vacuum): from 41 min (96 k-points) to 2.3 h (84 k-points) on 32 vCPUs, summing to 5.5 h.", "r²SCAN single point, 3 runs (12 atoms, spin-polarised): from 37 s (756 k-points) to 62 s (720 k-points) on 16 vCPUs (AMD EPYC), summing to 2.4 min.", "r²SCAN relaxation in a fixed cell, out of memory (48 atoms, 24 k-points, spin-polarised, cell with vacuum): 3 s on 32 vCPUs (AMD EPYC).", "Together these used 438 vCPU-hours.", "These runs were for 5 cuts of its faces together."]}}